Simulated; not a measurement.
{"film": "amorphous Zr₂Al₂O₇", "gas": "He", "method": "Plane-wave PAW DFT in VASP 6.6.1, at Γ, in fixed periodic cells with one neutral molecule or atom of the gas. The learned potential PET-MAD-S 1.6, with D3, proposed the sites and paths, and chose the optimiser's steps. Any structure here was then relaxed on r²SCAN+rVV10's own forces, with a cutoff of 400 eV and VASP's standard PAW datasets for most non-metals. Those settings also gave the vibrations, and leave multiple bonds such as N₂'s about 1% too long. Energies are single points at those structures, with more accurate datasets and a cutoff of 600 eV, in r²SCAN+rVV10, rev-vdW-DF2, PBE0-D3(BJ) and r²SCAN. The last lacks long-range dispersion, and any of them may prefer another site or path than the first's. Spin is assumed to be absent. Energies have no zero-point or thermal term, unless they say so.", "cells": "The film is modelled by 6 periodic cells, with no surface, which were chosen from 8 for a low energy and a wide gap. First the learned potential PET-MAD-S 1.6 quenched them from the melt at a median of about 60 K/ps, with springs to keep hot anions from pairing. r²SCAN, in an earlier build of our DFT code, then aged each by keeping whichever of over 100 local disturbances lowered it, and r²SCAN+rVV10 relaxed it to zero stress. This case tried 5 of them, with their atoms relaxed again in VASP.", "check_against_measurements": "This case has no verdict of its own. r²SCAN+rVV10's medians, with zero-point energy, were compared with measurements by marks that were set beforehand. Plain, melt-quenched amorphous SiO₂ passes, against silica glass. For He, Ne, H₂, O₂, Ar and N₂ the barriers to diffusion are off by 0.11 eV (14%) on average, and the permeabilities, at 200 to 1,000 °C, by a factor of 5. With Kr too, the permeabilities' activation energies are off by 0.16 eV (19%). Ar's barriers are too high, and O₂'s and N₂'s too low. SiO₂ of ordinary density that was built by bond switching is too open: its permeabilities are about 30 times too high, and their activation energies just miss their mark of 25%. A looser set of four barriers to diffusion, whose real films may differ from these cells, is off by 44%, and misses its mark of 35%. He's in amorphous ZrSiO₄ is within 1%, and water's is too low by under 10% in SiO₂ and by about a quarter in porous SiCOH, but H₂'s in hydrogenated carbon is six times too high. Against membranes that probably have pores or defects, with no mark, the activation energies of He and H₂ in SiC:H are six to eight times too high, and in the most methylated SiCOH, He's is about 20% too high and CO₂'s a third of the measured one. So a deposited film may pass a gas far more easily than these cells do.", "known_errors": "These are of the barrier to permeation in r²SCAN+rVV10, with percentages of the values' mean size. A case's cells scatter by 0.42 eV (37%) on average, as a standard deviation, so a median of five is itself rough. In cells of 22 films, nearly all of light elements, eight k-points or single points in a second code (our DFT code) each moved it by under 0.01 eV (under 1%) on average. Relaxing at the final settings moved it by 0.02 eV (1%), mostly through one cell that fell by a fifth. In the learned potential, eight copies of the cell with one molecule lowered it by 0.04 eV (3%) on average, and by up to 0.12 eV, in the 20 that converged. A harder search from another seed gave the same value, to 0.03 eV, in 24 of 28 cells, a lower one in two, a higher one in one, and no path in one. ", "film_alone": {"atoms_in_a_cell": {"Al": 20, "O": 70, "Zr": 20}, "density_g_per_cm3": 4.66, "median_gap_at_Γ_eV": {"r²SCAN+rVV10": 3.95, "rev-vdW-DF2": 3.5, "PBE0-D3(BJ)": 5.84, "r²SCAN": 3.97}}, "definitions": "A cell's path is the lowest that was found on which the gas can go on without end, in any one direction, through the periodic film. A window is a narrow place between two voids, and a top is a maximum of the energy along a path. The barrier to permeation is the highest top's energy minus the free gas's, and is negative where the whole path lies below that. The barrier to diffusion is that top's energy minus the cell's lowest site's, for a gas that has come to equilibrium among the sites. The gas has to stay whole, with no new covalent bond, though it may bind to a metal's ion, and H₂O, NH₃, HF and H₂ to any cation. Nothing here includes pinholes, cracks, grain boundaries, pores wider than a cell or transport after a reaction, any of which can carry far more in a real film. The potential searched the windows, dropping any hop in which the gas reacts, and it alone shows that a path joins up. DFT converged those of its tops that could be the highest, and their rivals, and then relaxed to both sides of the highest. A ring is a loop of the film's bonds at that top. The gas is followed in straight lines from the top to the minima on both sides, and may cross the smallest ring well before or after the top, which counts only if that ring is still whole. A larger ring is also named if one was found around the gas at the top. A top's lowest vibration is taken for the one along the path, and is left out. The gas's vibrations are harmonic, with the film held. One whose force constant is negative or under 0.05 eV/Å² is listed as soft, and is raised to that wherever it's used. The film's strain energy is that of its atoms as they stand, with the gas taken away, minus the relaxed film's. Two of the film's atoms count as bonded up to 0.33 Å beyond their covalent radii's sum, but not a metal to a metal, Si or Ge, nor two cations that only share an edge. A bond is listed as broken or made only if their distance also changes by more than 0.5 Å.", "cells_with_a_value": 5, "median_barrier_to_permeation_eV": {"r²SCAN+rVV10": 1.95, "rev-vdW-DF2": 2.0, "PBE0-D3(BJ)": 1.94, "r²SCAN": 2.01}, "methods_with_dispersion_agree_on_that": {"on_the_sign": true, "spread_eV": 0.06, "as_a_percent_of_r²SCAN+rVV10's": 3}, "median_barrier_to_diffusion_eV": {"r²SCAN+rVV10": 1.68, "rev-vdW-DF2": 1.74, "PBE0-D3(BJ)": 1.58, "r²SCAN": 1.66}, "r²SCAN+rVV10's_medians_with_the_gas's_zero-point_energy_eV": {"permeation": 2.05, "diffusion": 1.72}, "rough_permeability": {"about": "By transition-state theory at each cell's highest top alone: (kT/h) × (q_top/q_gas) × exp(−E/kT) × L²/(3V) ÷ RT. E is the barrier to permeation with no zero-point energy, L the path's repeat and V the cell's volume. q_top is the partition function of the gas's vibrations there, less the lowest, and q_gas the free ideal gas's in a unit volume, both from the bottoms of their wells. Every method takes r²SCAN+rVV10's vibrations. For a dilute gas, the flux through a film is this times the difference in pressure, divided by the thickness. It leaves out other paths and tops, tunnelling, the film's own motion and any change in the film on heating. It's therefore uncertain by a power of ten at best, and by many where the barrier is high, the film is cold or the cells differ.", "median_log10_of_mol_per_m_s_Pa": {"25 °C": {"r²SCAN+rVV10": -47.7, "rev-vdW-DF2": -48.5, "PBE0-D3(BJ)": -47.2, "r²SCAN": -48.7}, "200 °C": {"r²SCAN+rVV10": -35.1, "rev-vdW-DF2": -35.6, "PBE0-D3(BJ)": -34.7, "r²SCAN": -35.7}, "400 °C": {"r²SCAN+rVV10": -28.7, "rev-vdW-DF2": -29.1, "PBE0-D3(BJ)": -28.4, "r²SCAN": -29.2}}, "r²SCAN+rVV10's_in_each_cell": {"25 °C": [-47.3, -48.8, -49.8, -47.7, -46.3], "200 °C": [-34.8, -35.8, -36.4, -35.1, -34.2], "400 °C": [-28.5, -29.2, -29.6, -28.7, -28.1]}}, "by_cell": {"cell 1": {"search": "The potential tried 75 windows and relaxed 39 hops among 33 sites, in 15,375 force calls. The path repeats after 10.9 Å. DFT was run at 4 of its 6 tops, and at 8 of rival paths.", "highest_top": {"energy_above_the_free_gas_eV": {"r²SCAN+rVV10": 1.94, "rev-vdW-DF2": 2.0, "PBE0-D3(BJ)": 1.94, "r²SCAN": 2.01}, "r²SCAN+rVV10": {"it_is": "a converged saddle", "zero-point_energy_above_the_free_gas's_eV": 0.09, "gas's_wavenumbers_per_cm": [440, 980], "nearest_contacts_Å": "He···O 1.90, He···O 1.95, He···O 2.19, He···Zr 2.21, He···O 2.34, He···O 2.58", "gas's_Bader_charge": -0.05, "from_its_centre_to_the_untouched_film's_nearest_atom_Å": 1.63, "film's_largest_move_Å": "O 0.33", "film's_strain_energy_eV": 0.53, "film's_bonds_changed": "none", "film's_atoms_within_4_Å_of_that_centre": "O 1.14 0.99 -1.15; O -1.24 -0.98 1.14; O -1.38 -0.04 -1.70; Zr -0.38 0.64 2.08; O 1.58 0.55 1.63; O 1.74 -1.81 0.59; Zr 2.58 -0.07 -0.15; Al -0.12 -2.42 0.99; O -1.26 2.30 0.37; Zr 0.45 -0.22 -2.77; Al -2.07 1.59 -1.26; O -0.09 -2.95 -0.70; Al -2.91 -0.75 0.50; O 2.24 -1.15 -1.99; O -3.27 0.94 0.04; O 0.19 2.65 2.42; Al 0.04 3.65 0.78; O 3.02 2.26 0.34; O -2.24 1.23 2.80; Zr 2.15 2.63 -1.81; O -0.28 -0.08 3.88; O 0.51 3.77 -0.99; Zr 2.01 -3.14 -1.39"}}, "barrier_to_diffusion_eV": {"r²SCAN+rVV10": 1.45, "rev-vdW-DF2": 1.42, "PBE0-D3(BJ)": 1.47, "r²SCAN": 1.45}, "the_step_across_that_top_in_r²SCAN+rVV10": {"gas's_move_Å": 2.5, "film's_largest_move_Å": 0.5, "smallest_ring_found_that_the_gas_passes_through": "AlZr₃O₄", "top_above_the_minima_on_its_two_sides,_at_the_relaxations'_settings_eV": [0.45, 0.74]}}, "cell 2": {"search": "The potential tried 74 windows and relaxed 58 hops among 39 sites, in 27,490 force calls. The path repeats after 10.6 Å. DFT was run at 3 of its 5 tops, and at 3 of rival paths.", "highest_top": {"energy_above_the_free_gas_eV": {"r²SCAN+rVV10": 2.03, "rev-vdW-DF2": 2.1, "PBE0-D3(BJ)": 1.99, "r²SCAN": 2.09}, "r²SCAN+rVV10": {"it_is": "a converged saddle", "zero-point_energy_above_the_free_gas's_eV": 0.09, "gas's_wavenumbers_per_cm": [610, 860], "nearest_contacts_Å": "He···Al 1.74, He···O 1.91, He···O 2.08, He···O 2.20, He···O 2.20, He···Al 2.39", "gas's_Bader_charge": -0.06, "from_its_centre_to_the_untouched_film's_nearest_atom_Å": 1.59, "film's_largest_move_Å": "O 0.55", "film's_strain_energy_eV": 0.82, "film's_bonds_changed": {"broken": {"Al–O": 1}}, "film's_atoms_within_4_Å_of_that_centre": "Al 0.26 -1.62 -0.57; O -1.21 0.88 1.19; O 0.63 0.77 -1.82; O -1.32 -1.73 0.34; O 2.01 -0.88 -0.20; Al 2.08 0.78 -0.87; O 1.66 1.79 0.49; O -0.68 -1.68 -2.10; Zr 0.38 1.78 2.19; Zr -2.21 -0.68 2.11; O 1.64 0.23 2.74; O -2.42 1.03 -1.92; Zr -2.77 -0.99 -1.42; O 1.09 -3.13 -0.56; Zr -0.64 1.55 -2.98; O 1.54 -2.18 2.17; O -3.46 -0.21 0.49; Zr -2.69 2.28 0.94; O -1.60 3.28 -0.21; O -0.90 0.20 3.57; Zr 3.21 -1.03 1.84; O 1.84 -1.88 -2.98; O -1.28 -2.35 2.94"}}, "barrier_to_diffusion_eV": {"r²SCAN+rVV10": 1.55, "rev-vdW-DF2": 1.57, "PBE0-D3(BJ)": 1.51, "r²SCAN": 1.54}, "the_step_across_that_top_in_r²SCAN+rVV10": {"gas's_move_Å": 2.8, "film's_largest_move_Å": 0.4, "smallest_ring_found_that_the_gas_passes_through": "Al₂Zr₂O₄", "top_above_the_minima_on_its_two_sides,_at_the_relaxations'_settings_eV": [0.48, 1.29]}}, "cell 3": {"search": "The potential tried 74 windows and relaxed 44 hops among 36 sites, in 18,998 force calls. The path repeats after 10.7 Å. DFT was run at 5 of its 8 tops, and at 9 of rival paths.", "highest_top": {"energy_above_the_free_gas_eV": {"r²SCAN+rVV10": 2.09, "rev-vdW-DF2": 2.15, "PBE0-D3(BJ)": 2.03, "r²SCAN": 2.14}, "r²SCAN+rVV10": {"it_is": "a converged saddle", "zero-point_energy_above_the_free_gas's_eV": 0.09, "gas's_wavenumbers_per_cm": [680, 790], "nearest_contacts_Å": "He···O 2.04, He···O 2.09, He···O 2.09, He···O 2.15, He···Al 2.18, He···Zr 2.18", "gas's_Bader_charge": -0.06, "from_its_centre_to_the_untouched_film's_nearest_atom_Å": 1.61, "film's_largest_move_Å": "O 0.86", "film's_strain_energy_eV": 0.6, "part_of_that_which_stays_once_the_film_is_relaxed_without_the_gas_eV": 0.16, "film's_bonds_changed": {"broken": {"Zr–O": 3}, "made": {"Al–O": 2}}, "film's_atoms_within_4_Å_of_that_centre": "O 1.77 -0.62 -0.80; O -0.41 -0.83 1.87; O -1.23 1.66 0.29; O 0.06 0.94 -1.93; Al -1.64 0.33 1.39; Zr 0.78 2.03 -0.20; O -0.68 -1.92 -0.93; Al 0.34 -0.84 -2.11; O 0.99 1.46 1.86; Zr 0.69 -2.37 0.69; Al 0.96 -0.05 2.83; O 2.13 -1.32 2.08; O -3.24 0.02 0.67; O -2.80 0.23 -1.88; Zr 3.48 -0.97 0.28; Zr -3.06 1.92 -0.68; O 2.71 2.35 -1.05; Al -0.39 2.27 -3.01; O -1.04 -1.28 -3.42; O -2.39 0.92 2.88; O 0.22 3.52 -1.66; O 2.70 -2.82 0.18; O 1.42 -2.67 -2.55"}}, "barrier_to_diffusion_eV": {"r²SCAN+rVV10": 1.98, "rev-vdW-DF2": 2.0, "PBE0-D3(BJ)": 1.93, "r²SCAN": 1.97}, "the_step_across_that_top_in_r²SCAN+rVV10": {"gas's_move_Å": 2.3, "film's_largest_move_Å": 0.9, "smallest_ring_found_that_the_gas_passes_through": "Al₂Zr₂O₄", "top_above_the_minima_on_its_two_sides,_at_the_relaxations'_settings_eV": [0.64, 0.22]}}, "cell 4": {"search": "The potential tried 74 windows and relaxed 42 hops among 35 sites, in 21,795 force calls. The path repeats after 10.9 Å. DFT was run at 2 of its 10 tops, and at 4 of rival paths.", "highest_top": {"energy_above_the_free_gas_eV": {"r²SCAN+rVV10": 1.95, "rev-vdW-DF2": 2.0, "PBE0-D3(BJ)": 1.92, "r²SCAN": 2.01}, "r²SCAN+rVV10": {"it_is": "a converged saddle", "zero-point_energy_above_the_free_gas's_eV": 0.1, "gas's_wavenumbers_per_cm": [730, 880], "nearest_contacts_Å": "He···O 1.97, He···Al 1.99, He···O 2.01, He···O 2.02, He···O 2.14, He···Al 2.20", "gas's_Bader_charge": -0.06, "from_its_centre_to_the_untouched_film's_nearest_atom_Å": 1.66, "film's_largest_move_Å": "O 0.32", "film's_strain_energy_eV": 0.31, "film's_bonds_changed": "none", "film's_atoms_within_4_Å_of_that_centre": "O 1.01 -1.56 0.66; Al -0.11 1.55 -1.23; O 1.54 1.00 -0.83; O -1.19 1.63 0.15; O -1.92 -0.96 -0.02; Al -1.82 0.37 1.17; Al -0.66 -2.14 0.40; O -0.69 0.34 -2.36; O -0.75 -0.21 2.49; Zr 2.58 -0.87 -0.70; Zr 1.53 -0.62 2.47; O -0.54 -2.65 -1.28; O 1.61 1.43 2.07; Zr -1.87 -1.39 -2.28; O 3.24 -0.47 1.22; O -0.25 3.25 -1.62; O 2.55 -0.21 -2.80; O 2.29 -2.81 -1.35; O -1.05 -3.52 1.37; O -3.52 0.51 1.66"}}, "barrier_to_diffusion_eV": {"r²SCAN+rVV10": 1.79, "rev-vdW-DF2": 1.8, "PBE0-D3(BJ)": 1.75, "r²SCAN": 1.79}, "the_step_across_that_top_in_r²SCAN+rVV10": {"gas's_move_Å": 4.3, "film's_largest_move_Å": 0.2, "smallest_ring_found_that_the_gas_passes_through": "Al₃ZrO₄", "top_above_the_minima_on_its_two_sides,_at_the_relaxations'_settings_eV": [0.95, 0.82]}}, "cell 5": {"search": "The potential tried 74 windows and relaxed 29 hops among 27 sites, in 15,490 force calls. The path repeats after 10.9 Å. DFT was run at 2 of its 5 tops, and at 4 of rival paths.", "highest_top": {"energy_above_the_free_gas_eV": {"r²SCAN+rVV10": 1.88, "rev-vdW-DF2": 1.99, "PBE0-D3(BJ)": 1.77, "r²SCAN": 1.93}, "r²SCAN+rVV10": {"it_is": "a converged saddle", "zero-point_energy_above_the_free_gas's_eV": 0.09, "gas's_wavenumbers_per_cm": [620, 860], "nearest_contacts_Å": "He···Al 1.83, He···O 2.02, He···O 2.04, He···O 2.17, He···O 2.18, He···O 2.19", "gas's_Bader_charge": -0.06, "from_its_centre_to_the_untouched_film's_nearest_atom_Å": 1.34, "film's_largest_move_Å": "Al 0.85", "film's_strain_energy_eV": 0.52, "part_of_that_which_stays_once_the_film_is_relaxed_without_the_gas_eV": 0.15, "film's_bonds_changed": {"broken": {"Al–O": 1}, "made": {"Al–O": 2}}, "film's_atoms_within_4_Å_of_that_centre": "Al -0.76 -1.55 0.61; O -0.26 1.15 -1.64; O 0.73 -1.17 1.50; O 1.30 1.68 0.46; O -1.13 -1.49 -1.13; O -0.97 1.29 1.49; Al -1.17 -0.16 -2.32; Zr 1.76 1.06 -1.71; Zr -0.54 2.70 -0.17; Zr 0.76 1.23 2.57; O 2.94 -0.14 -0.34; Al 2.50 -1.15 1.14; O -2.02 -1.34 1.87; O -1.21 -3.29 0.47; O 2.83 0.31 2.31; O -0.13 -0.77 -3.67; O -2.87 0.05 -2.49; O 2.69 -2.68 0.29; O 0.29 -0.43 3.84; O -2.50 2.98 -0.53; Zr 3.41 1.84 0.95; Al -1.73 -3.26 -1.51"}}, "barrier_to_diffusion_eV": {"r²SCAN+rVV10": 1.68, "rev-vdW-DF2": 1.74, "PBE0-D3(BJ)": 1.58, "r²SCAN": 1.66}, "the_step_across_that_top_in_r²SCAN+rVV10": {"gas's_move_Å": 4.2, "film's_largest_move_Å": 0.1, "smallest_ring_found_that_the_gas_passes_through": "Al₂Zr₂O₄", "top_above_the_minima_on_its_two_sides,_at_the_relaxations'_settings_eV": [1.35, 1.43]}}}, "run_times": ["r²SCAN+rVV10 relaxation and vibrations of the free gas, in VASP (1 atoms): 45 s on 16 vCPUs (AMD EPYC).", "single points in r²SCAN+rVV10, then rev-vdW-DF2, then r²SCAN, then PBE0-D3(BJ), in VASP, 16 runs (1 to 111 atoms): 185 to 4,006 s each on 16 vCPUs (AMD EPYC, Intel Xeon).", "r²SCAN+rVV10 relaxation of the film alone, in VASP, 8 runs (110 atoms): 166 to 391 s each on 16 vCPUs (AMD EPYC, Intel Xeon).", "the search for sites and paths with the learned potential PET-MAD-S 1.6, 5 runs (111 atoms): 1,859 to 3,111 s each on 16 vCPUs (AMD EPYC, Intel Xeon).", "r²SCAN+rVV10 relaxation of the gas at a site, in VASP, 17 runs (111 atoms): 152 to 368 s each on 16 vCPUs (AMD EPYC, Intel Xeon).", "r²SCAN+rVV10 search for the saddle at a top, in VASP, 44 runs (111 atoms): 280 to 1,939 s each on 16 vCPUs (AMD EPYC, Intel Xeon).", "r²SCAN+rVV10 relaxations from both sides of the highest top, in VASP, 5 runs (111 atoms): 1,486 to 1,910 s each on 16 vCPUs (AMD EPYC).", "single points in r²SCAN+rVV10, in VASP, 10 runs (110 atoms): 293 to 459 s each on 16 vCPUs (AMD EPYC, Intel Xeon).", "r²SCAN+rVV10 vibrations of the gas in the held film, in VASP, 10 runs (111 atoms): 329 to 566 s each on 16 vCPUs (AMD EPYC, Intel Xeon)."]}